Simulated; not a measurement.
{"formula": "YTiSb", "space_group": "P4/nmm", "property": "relaxed structure and formation energy", "method": {"name": "r²SCAN", "program": "dft", "known_error": "On compounds other than oxides and halides in our tests, it missed measured formation enthalpies by 0.06 eV per atom and volumes by 1.6% on average. Its competing phases and elements may have used any of our builds. Put on one zero, their energies agreed within 0.13 meV per atom in nine of ten, but about one magnetic run in fifty ended in another state."}, "notes": ["A learned potential took the relaxation's first steps, and DFT finished it. No distortion of lower symmetry was looked for, except any that an order of spins or orbitals brings, so the crystal may be unstable against one.", "The values with spin–orbit coupling rest on a further run, with no atom moved and the spins started along c. All the others leave it out.", "The hull is built from a list of measured and predicted phases of these elements, in the same method. Most of those were relaxed by a learned potential and then loosely by DFT, which in a few left the potential's cell as it was.", "In our tests the cohesive energies of 22 transition metals missed by 0.4 eV per atom on average, and a compound carries its elements' errors in proportion.", "The states at the Fermi level are averaged over about 0.1 eV.", "r²SCAN can give a metal moments that are too large, or that the real one lacks, and can choose the wrong order."], "caution": "Some of these results are doubtful; see the notes after them.", "structure": {"origin_choice": 2, "cell": {"a": 4.192, "c": 8}, "sites": [["Y", "2c", 0.25, 0.25, 0.3534], ["Ti", "2a", 0.75, 0.25, 0], ["Sb", "2c", 0.25, 0.25, 0.751]], "relaxed_in": "r²SCAN", "before_relaxation": {"source": "a calculated one from the Alexandria database", "space_group": "P4/nmm", "origin_choice": 2, "cell": {"a": 4.203, "c": 7.949}, "sites": [["Y", "2c", 0.25, 0.25, 0.3493], ["Ti", "2a", 0.75, 0.25, 0], ["Sb", "2c", 0.25, 0.25, 0.7523]]}}, "values": {"formation_energy_eV_per_atom": -0.881, "energy_above_hull_meV_per_atom": 52, "cohesive_energy_eV_per_atom": 4.66, "band_gap_eV": 0.0, "states_at_fermi_level_per_eV_per_atom": 0.62, "unenhanced_sommerfeld_coefficient_mJ_per_K2_per_mol_of_atoms": 1.45, "density_g_per_cm3": 6.11, "volume_Å3_per_atom": 23.44, "magnetic_order": "antiferromagnetic", "kind_of_order_is_decided_in_this_method": true, "net_moment_μB_per_formula_unit": 0.0, "formation_energy_with_spin_orbit_eV_per_atom": -0.88, "band_gap_with_spin_orbit_eV": 0.0, "states_at_fermi_level_with_spin_orbit_per_eV_per_atom": 0.62, "dimensions_of_bonding": 3, "is_polar": false, "nearest_neighbours_Å": {"Ti–Sb": 2.89, "Y–Sb": 3.08}, "neighbours": {"Y": "5 Sb (4 at 3.08 and 1 at 3.18 Å), 4 Ti at 3.52 Å and 4 Y at 3.78 Å", "Ti": "4 Sb at 2.89 Å, 4 Ti at 2.96 Å and 4 Y at 3.52 Å", "Sb": "4 Ti at 2.89 Å and 5 Y (4 at 3.08 and 1 at 3.18 Å)"}, "lowest_mixture_of_other_formulas": [{"formula": "YSb", "space_group": "Fm-3m", "share_of_atoms": 0.667, "formation_energy_eV_per_atom": -1.399, "structure_is_from": "the Materials Project"}, {"formula": "Ti", "share_of_atoms": 0.333}], "energy_above_that_mixture_meV_per_atom": 52}, "notes_on_the_results": {"notes": ["The formation energy is relative to hcp Y (ferromagnetic in r²SCAN, unlike the real metal; the moments lower that metal by about 40 meV per Y atom), ω-Ti (lower in r²SCAN than its usual form) and rhombohedral Sb.", "Another structure of this formula, one built by analogy with a form of YZrSb, in space group I4/mmm, lies 2 meV per atom above the crystal, which counts as a tie, and its volume is about 2% larger.", "In its magnetic order, a distortion shifts atoms by up to 0.03 Å, which is averaged out in the structure that is given."]}, "run_times": {"relaxation_and_ground_state": ["The learned potential PET-MAD, first guess at the structure, which DFT may not use (6 atoms): 11 s on 4 vCPUs (AMD EPYC).", "r²SCAN single point, 11 runs: from 8 s (6 atoms, 216 k-points, light settings) to 36 s (6 atoms, 864 k-points, spin-polarised) on 4 vCPUs (AMD EPYC), summing to 3.6 min.", "r²SCAN single point, 7 runs (spin-polarised): from 7 s (12 atoms, 147 k-points, light settings) to 77 s (24 atoms, 216 k-points) on 16 vCPUs (AMD EPYC), summing to 3.2 min.", "r²SCAN relaxation, 3 runs (spin-polarised): from 11 s (6 atoms, 294 k-points, 5 steps) to 56 s (24 atoms, 80 k-points, 5 steps) on 16 vCPUs, summing to 89 s.", "r²SCAN single point (12 atoms, 144 k-points, spin-polarised, light settings): 69 s on 4 vCPUs (AMD EPYC).", "r²SCAN single point with band energies (24 atoms, 216 k-points, bands at 110 k-points, spin-polarised): 2.2 min on 16 vCPUs (AMD EPYC).", "r²SCAN single point with density of states (24 atoms, 32 k-points, 256-point k-mesh for the density of states, spin-polarised): 44 s on 16 vCPUs (AMD EPYC).", "r²SCAN+SOC single point with density of states (24 atoms, 32 k-points, 256-point k-mesh for the density of states): 2.9 min on 16 vCPUs (AMD EPYC).", "Together these used 3.1 vCPU-hours."]}}